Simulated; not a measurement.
{"formula": "ZrFe2", "space_group": "P6_3/mmc", "property": "magnetic ground state among collinear orders", "method": {"name": "r²SCAN", "program": "dft", "known_error": "On metals of V to Ni other than oxides and halides in our tests, it told rightly whether a magnet has a net moment or is an antiferromagnet in 82 of 96, made strong magnets' net moments 14% too large on average, and gave moments to 13 of 22 that have no magnetic order. Its competing phases and elements may have used any of our builds. Put on one zero, their energies agreed within 0.13 meV per atom in nine of ten, but about one magnetic run in fifty ended in another state."}, "notes": ["The moments are spins alone, and a site's is that within a sphere whose radius is about 0.4 of its atom's shortest bond.", "A label such as Zr1 counts that element's sites, in the structure's order.", "The polarisation is averaged over about 0.1 eV.", "Moments that are too large can reverse the polarisation's sign, as they do in iron.", "In our tests r²SCAN made most magnetic metals' net moments too large, a few by over half. A weak moment can be several times too large, and even a large one may not be real."], "caution": "Some of these results are doubtful; see the notes after them.", "structure": {"cell": {"a": 5.027, "c": 16.43}, "sites": [["Zr", "4e", 0, 0, 0.0946], ["Zr", "4f", "1/3", "2/3", 0.1563], ["Fe", "4f", "1/3", "2/3", 0.6237], ["Fe", "6g", 0.5, 0, 0], ["Fe", "6h", 0.8334, 0.6668, 0.25]], "relaxed_in": "r²SCAN", "starting_structure": "a calculated one from the Materials Project"}, "values": {"magnetic_order": "ferrimagnetic", "kind_of_order_is_decided_in_this_method": true, "net_moment_μB_per_formula_unit": 3.64, "magnetisation_T": 0.94, "site_moments_μB": {"Zr1": -0.71, "Zr2": -0.73, "Fe1": 2.6, "Fe2": 2.53, "Fe3": 2.57}, "spin_polarisation_at_fermi_level_percent": 10, "list_of_orders": [{"order": "parallel spins on Fe1, Fe2 and Fe3 with Zr1 and Zr2 opposed", "energy_meV_per_magnetic_atom": 0}, {"order": "spins opposed in half of the Fe1–Fe2 pairs at 2.50 Å and none of the Fe1–Fe3 pairs at 2.53 Å", "energy_meV_per_magnetic_atom": 70}, {"order": "spins opposed in none of the Fe1–Fe2 pairs at 2.50 Å and all of the Fe1–Fe3 pairs at 2.53 Å", "energy_meV_per_magnetic_atom": 111}, {"order": "spins opposed in all of the Fe1–Fe2 pairs at 2.50 Å and none of the Fe1–Fe3 pairs at 2.53 Å", "energy_meV_per_magnetic_atom": 130}]}, "measured": ["Measured on ZrFe2 (Fd-3m): net moment 1.15 μB/atom (at 4.2 K, from the saturation magnetisation, on a single crystal).", "Measured on ZrFe2 (Fd-3m): net moment 1.05 μB/atom (at 4.2 K).", "Measured on Fe2Zr (C15, Fd-3m): saturation moment per atom 1.07 μB (4.2 K).", "Measured on ZrFe2 (MgCu2 type, Fd-3m): saturation moment per atom 1.03 μB.", "Measured on ZrFe2 (Fd-3m): saturation moment per atom 1.047 μB (4.2 K, saturation magnetization).", "Measured on ZrFe2 (Fd-3m): saturation moment per atom 1.153 μB (single crystal, 4.2 K, saturation magnetization)."], "ground_state": {"method": "r²SCAN", "program": "dft", "energy_above_hull_meV_per_atom": 0}, "notes_on_the_results": {"notes": ["By their coarse meshes of k-points, the list's energies can be several meV off.", "This is the lowest state found from 12 collinear starts. The list's distances and energies, per Fe, are from rougher runs with fewer k-points, on the structure relaxed from parallel spins. With the two compared states relaxed and with the full k-points, the best other state whose large spins aren't parallel lies 67 meV per Fe higher. The list leaves out further states, from +219 up."]}}